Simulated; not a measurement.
{"formula": "CaAg2GaF8", "space_group": "P2/m", "property": "orbital make-up of the electronic states", "method": {"name": "r²SCAN, with Löwdin's projections of the states", "program": "our DFT code", "known_error": "In our tests on 61 crystals, our DFT code and VASP agreed within 0.05 eV on a centre and 1 point on a share nine times in ten, but another choice of orbitals often changes a share by 10 to 60% of itself, and typically moves a centre by 0.1 eV, or by 0.3 for an early metal's d and 0.7 for a metal's p."}, "notes": ["Our DFT code projects the states on free atoms' orbitals, made orthogonal by Löwdin's method, and our own script averages over energy, so counts and shares are approximate.", "A shell's centre is the mean energy of the middle 80% of its filled states, over all its element's atoms, and its marks are the means around their 10% and 90% points. Its count includes its share of the bonds, so a formally empty shell has one too.", "What a shell has below the lowest energy that is counted, as in the 2s bands of N, O and F, is left out, so its count can be short.", "Energies are from the valence-band top, and states are counted down to −12 eV, or −17 for Ga 4s. A shell may have gaps between its marks, so its centre is a mean and needn't be a level. Weight in a distant band can pull a mark far out, and the centre too.", "The shares of the highest filled and the lowest empty state are means over any states that are degenerate with them. Those within 0.3 eV can differ, since a flatter band nearby can outweigh that state.", "The rest of the states lies in shells that aren't named, such as most elements' outer s, or in no orbital, as between the atoms. Most metals' empty p shells aren't projected on, so their neighbours' counts and shares take in part of that weight.", "The empty d shell of Ca is projected on for the shares, and not for the counts.", "The d shell of Ca is wide enough to take in part of the neighbours' states, so its weight in the filled states can be too high.", "The remaining notes are on the crystal's structure and ground state.", "r²SCAN can choose the wrong magnetic order, or give one to a crystal that really has none."], "caution": "The crystal's structure or ground state is in some doubt; see the notes after the results.", "structure": {"cell": {"a": 4.952, "b": 6.7, "c": 5.233, "beta": 94.07}, "sites": [["Ag", "2i", 0, 0.2645, 0], ["Ca", "1g", 0.5, 0, 0.5], ["Ga", "1h", 0.5, 0.5, 0.5], ["F", "2m", 0.1347, 0, 0.2265], ["F", "2n", 0.1801, 0.5, 0.2725], ["F", "4o", 0.3631, 0.2888, 0.6954]], "relaxed_in": "r²SCAN", "starting_structure": "a calculated one from the Alexandria database"}, "values": {"filled_shells": {"Ag 4d": {"electrons_per_atom": 9.6, "centre_eV": -1.65, "lower_mark_eV": -4.2, "upper_mark_eV": -0.4}, "Ga 4s": {"electrons_per_atom": 0.4, "centre_eV": -7.01, "lower_mark_eV": -7.1, "upper_mark_eV": -5.9}, "Ga 4p": {"electrons_per_atom": 0.5, "centre_eV": -5.01, "lower_mark_eV": -5.7, "upper_mark_eV": -3.2}, "F 2p": {"electrons_per_atom": 5.7, "centre_eV": -3.69, "lower_mark_eV": -5.3, "upper_mark_eV": -2.2}}, "shares_within_0.3_eV_of_the_valence_band_top_percent": {"Ag 4d": 73, "F 2p": 24, "the rest": 2}, "shares_within_0.3_eV_of_the_conduction_band_bottom_percent": {"Ag 4d": 67, "F 2p": 31, "the rest": 1}, "shares_of_the_highest_filled_state_percent": {"Ag 4d": 73, "F 2p": 24, "the rest": 3}, "shares_of_the_lowest_empty_state_percent": {"Ag 4d": 67, "F 2p": 29, "Ga 4s": 1, "the rest": 2}, "other_spins_edge_below_the_valence_band_top_eV": 0.3, "other_spins_edge_above_the_conduction_band_bottom_eV": 2.79, "top_and_bottom_have_opposite_spins": false}, "ground_state": {"method": "r²SCAN", "program": "our DFT code", "energy_above_hull_meV_per_atom": 55, "magnetic_order": "ferromagnetic", "kind_of_order_is_decided_in_this_method": false}, "notes_on_the_results": {"notes": ["The remaining notes are on the crystal's structure and ground state.", "The magnetic order is undecided, since the lowest states are too close to rank with confidence.", "Without a U, the gap in r²SCAN of a compound with moments on an open d shell can be several times too narrow."]}, "run_times": {"this_property": ["Our DFT code, r²SCAN single point with density of states, 2 runs (12 atoms, 180 k-points, 1,089-point k-mesh for the density of states, spin-polarised): 47 to 61 s each on 16 vCPUs (AMD EPYC).", "Of these, the runs added for the analysis of the shells (methods run: r²SCAN) used 16 vCPU-minutes.", "Of these, the runs added for the analysis of the band edges (methods run: r²SCAN) used 13 vCPU-minutes.", "A calculation may also rest on runs that weren't added for it."]}}